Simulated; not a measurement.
{"formula": "YAuS2", "space_group": "C2/c", "property": "effective masses", "method": {"name": "r²SCAN+rVV10 without spin–orbit coupling or phonons, as the bare bands' conductivity masses, averaged over each edge's carriers at 300 K", "program": "The DFT code and BoltzTraP2 26.3.1", "known_error": "In our tests against HSE06 with spin–orbit coupling, r²SCAN's mean masses were 8% off for the electrons of 12 semiconductors and 13% off for the holes of nine, which were mostly too light."}, "notes": ["A carrier's mass is the harmonic mean over directions.", "The distance to the next band is the least at one k-point, among the states within 0.1 eV of the edge.", "Spin–orbit coupling on its heavy atoms can change the masses markedly.", "Coordinates of k are in the reciprocal axes of the conventional cell.", "The remaining notes are on the crystal's structure and ground state.", "The gap in r²SCAN+rVV10 is typically 20 to 30% too narrow, by our tests.", "With spin–orbit coupling a gap in r²SCAN+rVV10 is usually too narrow, so it needn't be nearer the real one than the gap without."], "caution": "The crystal's structure or ground state is in some doubt; see the notes after the results.", "values": {"electron_mass_mₑ": 0.37, "electron_masses_by_direction_mₑ": {"at 3° from [101]": 0.21, "along b": 0.51, "at 21° from c": 0.68}, "electron_density_of_states_mass_mₑ": 0.76, "effective_density_of_conduction_states_at_300_K_per_cm3": 1.7e+19, "conduction_bottom_at": "zone-boundary point k = (0.5, 0.5, −0.5)", "distance_to_the_next_conduction_band_eV": 1.08, "hole_mass_mₑ": 0.56, "hole_masses_by_direction_mₑ": {"along b": 0.41, "at 18° from the normal to the bc plane": 0.54, "at 18° from c": 0.98}, "hole_density_of_states_mass_mₑ": 0.57, "effective_density_of_valence_states_at_300_K_per_cm3": 1.1e+19, "valence_top_at": "zone-boundary point k = (1, 0, 0)", "distance_to_the_next_valence_band_eV": 0.03}, "structure": {"cell": {"a": 13.744, "b": 4.064, "c": 7.145, "beta": 101.89}, "sites": [["Y", "4c", 0.25, 0.25, 0], ["Au", "4a", 0, 0, 0], ["S", "8f", 0.1473, 0.2532, 0.6308]], "relaxed_in": "r²SCAN+rVV10", "starting_structure": "a calculated one from the Alexandria database"}, "ground_state": {"method": "r²SCAN+rVV10", "program": "dft", "energy_above_hull_meV_per_atom": 65, "magnetic_order": "none"}, "notes_on_the_results": {"notes": ["The remaining notes are on the crystal's structure and ground state.", "Another structure of this formula, one built by analogy with a form of YCuS₂, in space group Pnma, lies 24 meV per atom below the crystal."]}, "run_times": {"this_property": ["r²SCAN+rVV10 single point with band energies, 5 runs (8 atoms, 60 k-points): from 7 s (bands at 259 k-points) to 25 s (bands at 275 k-points) on 16 vCPUs (Intel Xeon), summing to 69 s.", "BoltzTraP2, band interpolation and Boltzmann transport (8 atoms, 4 bands, 574 irreducible k-points): 5 s on 4 vCPUs (Intel Xeon).", "Together these used 19 vCPU-minutes."]}}